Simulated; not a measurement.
{"formula": "MnPdCu6", "space_group": "P-6m2", "property": "plasma frequency and Fermi velocity", "method": {"name": "r²SCAN", "program": "The DFT code and BoltzTraP2 26.3.1", "known_error": "In our tests on 28 metals, its plasma frequencies missed the measured ones by 13% in the median and were mostly too high, most of all in the magnets Fe and FeSn, at 1.7 and 2.6 times the measured."}, "notes": ["BoltzTraP2 interpolated the bands from 432 irreducible k-points. The sums over the Fermi surface are at 300 K, without spin–orbit coupling. The plasma frequency is Drude's, unscreened. All electrons are taken to have one mean free path λ, which isn't calculated. Correlations that make electrons heavier are left out.", "These are the figures of the magnetic order that is given, and can change much with that order.", "The remaining notes are on the crystal's structure and ground state.", "r²SCAN can give a metal moments that are too large, or that the real one lacks, and can choose the wrong order."], "caution": "The crystal's structure or ground state is in some doubt; see the notes after the results.", "structure": {"cell": {"a": 5.209, "c": 4.216}, "sites": [["Mn", "1a", 0, 0, 0], ["Pd", "1d", "1/3", "2/3", 0.5], ["Cu", "3j", 0.5035, 0.4965, 0], ["Cu", "3k", 0.8301, 0.1699, 0.5]], "relaxed_in": "r²SCAN", "starting_structure": "a calculated one from the Alexandria database"}, "values": {"plasma_frequency_eV": 5.77, "rms_fermi_velocity_1e5_m_per_s": 6.6, "resistivity_times_mean_free_path_1e-16_ohm_m2": 10.9, "lowest_plasma_frequency_eV": 5.15, "highest_plasma_frequency_eV": 6.83, "resistivity_times_mean_free_path_along_best_axis_1e-16_ohm_m2": 8.14, "resistivity_times_mean_free_path_along_worst_axis_1e-16_ohm_m2": 13.0, "spin_polarisation_of_current_percent": 26}, "ground_state": {"method": "r²SCAN", "program": "dft", "energy_above_hull_meV_per_atom": 97, "magnetic_order": "ferromagnetic", "kind_of_order_is_decided_in_this_method": false}, "notes_on_the_results": {"notes": ["The plasma frequency is 5.15 eV in the ab plane and 6.83 along c, with a root mean square of 5.77.", "The resistivity times λ is 13.0 × 10⁻¹⁶ Ω m² in the ab plane and 8.14 along c, with a harmonic mean of 10.9.", "The mean plasma frequency is 4.58 eV for the majority spin and 3.50 eV for the minority spin, which add in squares. In these sums the two spins have 0.12 and 0.24 states per eV and atom, with root-mean-square velocities of 9.12 and 4.90 × 10⁵ m/s. With one relaxation time, the current's spin polarisation is 26%, in favour of the majority spin.", "The remaining notes are on the crystal's structure and ground state.", "The magnetic order is undecided, since the lowest states are too close to rank with confidence.", "A non-collinear magnetic order, of which none was calculated, is likely to be lower."]}, "run_times": {"this_property": ["r²SCAN single point with band energies, 5 runs (8 atoms, 1,200 k-points, spin-polarised): from 30 s (bands at 72 k-points) to 61 s (bands at 320 k-points) on 16 vCPUs (Intel Xeon), summing to 3.8 min.", "BoltzTraP2, band interpolation and Boltzmann transport, 3 runs (8 atoms, 10 bands): from 13 s (72 irreducible k-points) to 25 s (432 irreducible k-points) on 4 vCPUs, summing to 57 s.", "Together these used 64 vCPU-minutes."]}}